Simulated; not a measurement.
{"formula": "Li8AuIn2", "space_group": "R-3m", "property": "orbital make-up of the electronic states", "method": {"name": "r²SCAN, with Löwdin's projections of the states", "program": "our DFT code", "known_error": "In our tests on 61 crystals, our DFT code and VASP agreed within 0.05 eV on a centre and 1 point on a share nine times in ten, but another choice of orbitals often changes a share by 10 to 60% of itself, and typically moves a centre by 0.1 eV, or by 0.3 for an early metal's d and 0.7 for a metal's p."}, "notes": ["Our DFT code projects the states on free atoms' orbitals, made orthogonal by Löwdin's method, and our own script averages over energy, so counts and shares are approximate.", "A shell's centre is the mean energy of the middle 80% of its filled states, over all its element's atoms, and its marks are the means around their 10% and 90% points. Its count includes its share of the bonds, so a formally empty shell has one too.", "Energies are from the Fermi level, and states are counted down to −12 eV, or −17 for In 5s and In 5p. A shell may have gaps between its marks, so its centre is a mean and needn't be a level. Weight in a distant band can pull a mark far out, and the centre too.", "Densities of states are of both spins, and are converged to about 5%, except beside narrow peaks and in dips. Those at the Fermi level are averaged over about 0.1 eV, so beside a steep edge they take in its tail.", "These states are calculated without spin–orbit coupling, which would split Au 5d and In 5p."], "caution": "Some of these results are doubtful; see the notes after them.", "values": {"filled_shells": {"Au 5d": {"electrons_per_atom": 9.9, "centre_eV": -4.39, "lower_mark_eV": -4.6, "upper_mark_eV": -4.1}, "In 5s": {"electrons_per_atom": 1.4, "centre_eV": -5.4, "lower_mark_eV": -6.9, "upper_mark_eV": -2.3}, "In 5p": {"electrons_per_atom": 3.1, "centre_eV": -1.51, "lower_mark_eV": -3.9, "upper_mark_eV": -0.4}}, "states_at_the_fermi_level_per_eV_per_atom": 0.3, "mean_states_per_eV_per_atom_in_ranges_from_the_fermi_level": {"−1.5 to 0 eV": 0.34, "−0.3 to 0 eV": 0.31, "0 to 0.3 eV": 0.31, "0 to 1.5 eV": 0.28}, "shares_at_the_fermi_level_percent": {"In 5p": 48, "In 5s": 4, "Au 5d": 1, "the rest": 47}, "states_at_the_fermi_level_per_eV_per_atom_of_its_element": {"Au 5d": 0.03, "In 5s": 0.068, "In 5p": 0.79}}, "structure": {"cell": {"a": 4.633, "c": 30.689}, "sites": [["Li", "6c", 0, 0, 0.0849], ["Li", "6c", 0, 0, 0.1751], ["Li", "6c", 0, 0, 0.2678], ["Li", "6c", 0, 0, 0.3593], ["Au", "3a", 0, 0, 0], ["In", "6c", 0, 0, 0.4527]], "relaxed_in": "r²SCAN", "starting_structure": "a calculated one from the Open Quantum Materials Database"}, "ground_state": {"method": "r²SCAN", "program": "our DFT code", "energy_above_hull_meV_per_atom": 9, "magnetic_order": "none"}, "notes_on_the_results": {"notes": ["Within 1.5 eV of the Fermi level the density of states, per eV and atom and averaged over about 0.1 eV, is highest (0.41) at −1.40 eV. Within 1.5 eV of the Fermi level it is lowest (0.21) at the upper end of that range.", "The rest of the states lies in shells that aren't named, such as most elements' outer s, or in no orbital, as between the atoms. At the Fermi level it is so large that the named shells are a poor description. Most metals' empty p shells aren't projected on, so their neighbours' counts and shares take in part of that weight."]}, "run_times": {"this_property": ["Our DFT code, r²SCAN single point with density of states (11 atoms, 9×9×9 k-mesh, 17×17×17 k-mesh for the density of states): 22 s on 16 vCPUs (Intel Xeon)."]}}